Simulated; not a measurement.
{"formula": "Mg5In6Sn", "space_group": "Immm", "property": "orbital make-up of the electronic states", "method": {"name": "r²SCAN, with Löwdin's projections of the states", "program": "our DFT code", "known_error": "In our tests on 61 crystals, our DFT code and VASP agreed within 0.05 eV on a centre and 1 point on a share nine times in ten, but another choice of orbitals often changes a share by 10 to 60% of itself, and typically moves a centre by 0.1 eV, or by 0.3 for an early metal's d and 0.7 for a metal's p."}, "notes": ["Our DFT code projects the states on free atoms' orbitals, made orthogonal by Löwdin's method, and our own script averages over energy, so counts and shares are approximate.", "A shell's centre is the mean energy of the middle 80% of its filled states, over all its element's atoms, and its marks are the means around their 10% and 90% points. Its count includes its share of the bonds, so a formally empty shell has one too.", "Energies are from the Fermi level, and states are counted down to −17 eV. A shell may have gaps between its marks, so its centre is a mean and needn't be a level. Weight in a distant band can pull a mark far out, and the centre too.", "Densities of states are of both spins, and are converged to about 5%, except beside narrow peaks and in dips. Those at the Fermi level are averaged over about 0.1 eV, so beside a steep edge they take in its tail.", "The rest of the states lies in shells that aren't named, such as most elements' outer s, or in no orbital, as between the atoms. Most metals' empty p shells aren't projected on, so their neighbours' counts and shares take in part of that weight.", "These states are calculated without spin–orbit coupling, which would split In 5p and Sn 5p."], "structure": {"cell": {"a": 4.578, "b": 8.974, "c": 13.67}, "sites": [["Mg", "2a", 0, 0, 0], ["Mg", "4i", 0, 0, 0.3415], ["Mg", "4j", 0.5, 0, 0.1728], ["In", "4h", 0, 0.266, 0.5], ["In", "8l", 0, 0.2419, 0.17], ["Sn", "2d", 0.5, 0, 0.5]], "relaxed_in": "r²SCAN", "starting_structure": "a calculated one from the Alexandria database"}, "values": {"filled_shells": {"In 5s": {"electrons_per_atom": 1.4, "centre_eV": -5.26, "lower_mark_eV": -8.5, "upper_mark_eV": -1.3}, "In 5p": {"electrons_per_atom": 2.5, "centre_eV": -3.17, "lower_mark_eV": -7.3, "upper_mark_eV": -0.6}, "Sn 5s": {"electrons_per_atom": 1.6, "centre_eV": -6.67, "lower_mark_eV": -9.7, "upper_mark_eV": -1.5}, "Sn 5p": {"electrons_per_atom": 2.7, "centre_eV": -3.34, "lower_mark_eV": -7.1, "upper_mark_eV": -0.7}}, "states_at_the_fermi_level_per_eV_per_atom": 0.38, "mean_states_per_eV_per_atom_in_ranges_from_the_fermi_level": {"−1.5 to 0 eV": 0.38, "−0.3 to 0 eV": 0.36, "0 to 0.3 eV": 0.4, "0 to 1.5 eV": 0.41}, "shares_at_the_fermi_level_percent": {"In 5p": 51, "In 5s": 14, "Sn 5p": 9, "Sn 5s": 2, "the rest": 23}, "states_at_the_fermi_level_per_eV_per_atom_of_its_element": {"In 5s": 0.11, "In 5p": 0.39, "Sn 5s": 0.098, "Sn 5p": 0.42}}, "ground_state": {"method": "r²SCAN", "program": "our DFT code", "energy_above_hull_meV_per_atom": 51, "magnetic_order": "none"}, "notes_on_the_results": {"notes": ["Within 1.5 eV of the Fermi level the density of states, per eV and atom and averaged over about 0.1 eV, is highest (0.46) at +1.00 eV. Within 1.5 eV of the Fermi level it is lowest (0.36) at −0.10 eV."]}, "run_times": {"this_property": ["Our DFT code, r²SCAN single point with density of states (12 atoms, 9×9×9 k-mesh, 16×16×16 k-mesh for the density of states): 2.0 min on 16 vCPUs (AMD EPYC)."]}}